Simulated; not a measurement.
{"formula": "InSe3", "space_group": "P1", "property": "electric field gradients and quadrupole couplings", "method": {"name": "r²SCAN+rVV10", "program": "dft", "known_error": "In our tests on 74 crystals, 83 quadrupole couplings of various elements lay typically 10% from the measured ones, and within 25% four times in five, though small ones can be far off."}, "notes": ["The gradients are for atoms at rest. Vzz is the tensor's principal value of largest size. A coupling is the size of eQVzz/h, for the isotope's tabulated quadrupole moment Q (Stone, IAEA, INDC(NDS)-0833, 2021). A site's number counts its element's sites in the structure's order.", "Spin–orbit coupling is left out, which can move the gradients at and beside In. In our tests it moved some heavy elements' by next to nothing, and Bi's in Bi₂Se₃ by over half."], "caution": "Some of these results are doubtful; see the notes after them.", "structure": {"cell": {"a": 4.08, "b": 6.962, "c": 8.953, "alpha": 69.69, "beta": 78.94, "gamma": 77.81}, "sites": [["In", "1a", 0, 0, 0], ["In", "1a", 0.4384, 0.7102, 0.3878], ["Se", "1a", 0.03, 0.6368, 0.2178], ["Se", "1a", 0.0359, 0.0206, 0.7051], ["Se", "1a", 0.2864, 0.4695, 0.6763], ["Se", "1a", 0.3289, 0.1021, 0.3473], ["Se", "1a", 0.3964, 0.2156, 0.0603], ["Se", "1a", 0.8138, 0.7211, 0.724]], "relaxed_in": "r²SCAN+rVV10", "starting_structure": "a calculated one from the Alexandria database"}, "values": {"sites": {"In1": {"Vzz_1e21_V_per_m2": -6.96, "asymmetry": 0.37, "Vzz_axis": "at 16° to its shortest bond (to Se)", "isotope": "115In", "quadrupole_coupling_size_MHz": 130, "highest_NQR_line_MHz": 21.4}, "In2": {"Vzz_1e21_V_per_m2": -7.86, "asymmetry": 0.69, "Vzz_axis": "at 32° to its shortest bond (to Se)", "isotope": "115In", "quadrupole_coupling_size_MHz": 147, "highest_NQR_line_MHz": 23.5}, "Se1": {"Vzz_1e21_V_per_m2": -10.2, "asymmetry": 0.58}, "Se2": {"Vzz_1e21_V_per_m2": -40.0, "asymmetry": 0.85}, "Se3": {"Vzz_1e21_V_per_m2": -39.4, "asymmetry": 0.96}, "Se4": {"Vzz_1e21_V_per_m2": 58.2, "asymmetry": 0.94}, "Se5": {"Vzz_1e21_V_per_m2": 31.8, "asymmetry": 0.39}, "Se6": {"Vzz_1e21_V_per_m2": -67.0, "asymmetry": 0.29}}}, "ground_state": {"method": "r²SCAN+rVV10", "program": "dft", "energy_above_hull_meV_per_atom": 63, "magnetic_order": "none"}, "notes_on_the_results": {"notes": ["By Löwdin's projections, In1's p orbital along the axis of Vzz holds 0.55 electrons, and the two across it 0.51 each on average; In2's p orbital along the axis of Vzz holds 0.54 electrons, and the two across it 0.50 each on average. These counts move charge from anions to cations, so they compare only between sites with like neighbours, and to about 0.03 electron. In our tests an imbalance of under 0.2 electron followed the gradient poorly.", "Where the asymmetry is near 1, Vzz's sign and axis say little.", "The remaining notes are on the crystal's structure and ground state.", "At its size, the gap in r²SCAN+rVV10 is typically 20 to 40% too narrow, by our tests, and can be under half the real one."]}, "run_times": {"this_property": ["r²SCAN+rVV10 single point with electric field gradients (8 atoms, 160 k-points): 16 s on 16 vCPUs (AMD EPYC).", "r²SCAN+rVV10 single point (8 atoms, 160 k-points): 19 s on 16 vCPUs (AMD EPYC).", "Together these used 9.3 vCPU-minutes."]}}